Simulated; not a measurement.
{"material": "V₂B₃ on CdSe(0001)", "family": "metallic compounds on III–V and II–VI semiconductors", "design": {"semiconductor": "CdSe", "face": "(0001)", "contact": "V2B3"}, "name": "V₂B₃ on CdSe(0001)", "semiconductor": "CdSe", "semiconductor_face": "(0001)", "contact": "V2B3", "contact_structure": "relaxed from COD 1510956", "contact_space_group": "Cmcm", "spin": "none, so any magnetic order is left out", "terminating_element": null, "segregated_element": null, "method": "Periodic cells of alternating semiconductor and contact, each with two interfaces and its own orientation of the contact, which takes the strain. The learned potential PET-MAD chose each cell's endings and arrangement. Our DFT code then relaxed all but the semiconductor's middle in r²SCAN (PAW, 480 eV). A barrier joins r²SCAN's Fermi level to the bulk's HSE06 band edges through the electrostatic potential in that middle, with spin–orbit coupling in the valence edge. It is the named face's, and the interface energy is the mean of that face's and the opposite one's. The interface energy is against the bulk semiconductor and the strained contact, whose strain energy is the learned potential's, at the chemical potentials given, which are in the middle of any range that is left free, and against the pure element for any added atoms. That with no reservoir has each cell at the potentials that favour it least, of those that the two crystals allow. A relaxation has settled once its forces are under 0.12 eV/Å and the next step promises under 0.03 eV, or once they are under 0.35 eV/Å and two steps have gained under 0.03 eV.", "check_against_measurements": {"summary": "This method failed its comparison with measurements on such contacts. Against 47 published barriers of cleanly laid contacts on III–V crystals, nearly all pure metals and two on an antimony-covered face, it was 0.30 eV off (root mean square), and 0.19 eV too low on average. The difference between two contacts on one crystal was 0.22 eV off, which is worse than the 0.17 eV of predicting none, though the difference between two semiconductors under one metal did beat that. These compounds, the ordered alloys and interface energies are unchecked. So these values are this method's, and aren't known to be a real contact's.", "properties": {}}, "notes": ["with one cell, the barrier is that of the arrangement found, and another search could give a different one", "on this polar face the barrier is rough, as the potential's slope in the semiconductor's middle is followed in a straight line to the face", "every interface is clean and at 0 K; the search lets the outer 3 to 4 Å of each crystal mix, which for a reactive metal can take up most or all of the contact, as that may be only 11 Å thick", "the search is short and can miss the lowest arrangement, and the barriers have no image lowering or band bending", "the k-mesh is shifted to leave out the zone's centre, so states at a band's very edge aren't sampled; a negative barrier means that the Fermi level lies in the band, and its size is rough", "VASP supplied the band edges' small steps from the k-mesh to the true extrema, and the spin–orbit shift", "the search could add or remove outer atoms, so the element that meets the contact needn't be the one that usually ends this face", "the comparison with measurements above has no II–VI crystal; in a separate one, electron barriers on ZnS, ZnTe and CdTe were nearly 0.4 eV too low"], "caution": "Some of these results are doubtful; see the notes after them.", "electron_barrier_eV": -0.32, "hole_barrier_eV": 1.73, "hse06_band_gap_eV": 1.41, "interface_energy_J_per_m2": 1.87, "interface_energy_with_no_reservoir_J_per_m2": 3.3, "values_are": "means over the cells", "cells_without_a_result": 0, "barrier_standard_error_eV": 0.14, "barrier_standard_error_is": "from the 0.14 eV by which such a contact's cells usually scatter", "chemical_potentials_against_the_elements_eV": {"Cd": -0.76, "Se": -0.76, "V": -1.06, "B": -0.71}, "cells": [{"contact_face": "(010)", "contact_strains_percent": [6.8, 2.4], "area_angstrom2": 98.1, "formula": "B120Cd41Se50V90", "electron_barrier_eV": -0.32, "hole_barrier_eV": 1.73, "interface_energy_J_per_m2": 1.87, "rough_electron_barrier_at_the_opposite_face_eV": 0.3, "depth_of_the_deepest_atom_whose_bonding_differs_from_the_bulks_angstrom": 4.0, "k_mesh": [4, 2, 1], "largest_force_eV_per_angstrom": 0.094, "relaxation_settled": true, "thickest_mixed_layer_angstrom": 0.0, "contact_atoms": 210, "contact_atoms_over_3.6_angstrom_from_the_semiconductors": 157, "structure_from_the_learned_potential": {"lattice_angstrom": [[-8.692, 0.0, 0.0], [2.173, -11.292, 0.0], [-0.472, 5.499, 45.585]], "species": ["V", "V", "V", "V", "V", "V", "V", "V", "V", "V", "B", "B", "B", "B", "B", "B", "B", "B", "B", "B", "B", "B", "B", "B", "B", "B", "B", "B", "B", "B", "V", "V", "V", "V", "V", "V", "V", "V", "V", "V", "Se", "Se", "Se", "Se", "Se", "Se", "Cd", "Cd", "Cd", "Cd", "Cd", "Se", "Se", "Se", "Se", "Se", "Se", "Cd", "Cd", "Cd", "Cd", "Cd", "Cd", "Se", "Se", "Se", "Se", "Se", "Se", "Cd", "Cd", "Cd", "Cd", "Cd", "Cd", "Se", "Se", "Se", "Se", "Se", "Se", "Cd", "Cd", "Cd", "Cd", "Cd", "Cd", "Se", "Se", "Se", "Se", "Se", "Se", "Cd", "Cd", "Cd", "Cd", "Cd", "Cd", "Se", "Se", "Se", "Se", "Se", "Se", "Cd", "Cd", "Cd", "Cd", "Cd", "Cd", "Se", "Se", "Se", "Se", "Se", "Se", "Cd", "Cd", "Cd", "Cd", "Cd", "Cd", "Se", "Se", "Se", "Se", "Se", "Se", "Se", "Se", "V", "V", "V", "V", "V", "V", "V", "V", "V", "V", "B", "B", "B", "B", "B", "B", "B", "B", "B", "B", "B", "B", "B", "B", "B", "B", "B", "B", "B", "B", "V", "V", "V", "V", "V", "V", "V", "V", "V", "V", "V", "V", "V", "V", "V", "V", "V", "V", "V", "V", "B", "B", "B", "B", "B", "B", "B", "B", "B", "B", "B", "B", "B", "B", "B", "B", "B", "B", "B", "B", "V", "V", "V", "V", "V", "V", "V", "V", "V", "V", "B", "B", "B", "B", "B", "B", "B", "B", "B", "B", "B", "B", "B", "B", "B", "B", "B", "B", "B", "B", "V", "V", "V", "V", "V", "V", "V", "V", "V", "V", "B", "B", "B", "B", "B", "B", "B", "B", "B", "B", "B", "B", "B", "B", "B", "B", "B", "B", "B", "B", "V", "V", "V", "V", "V", "V", "V", "V", "V", "V", "V", "V", "V", "V", "V", "V", "V", "V", "V", "V", "B", "B", "B", "B", "B", "B", "B", "B", "B", "B", "B", "B", "B", "B", "B", "B", "B", "B", "B", "B"], "cartesian_positions_angstrom": [[-0.469, -4.111, -16.644], [-2.635, -1.841, -16.643], [1.708, -10.883, -16.639], [-2.648, -6.371, -16.637], [-6.989, -1.845, -16.633], [-4.82, -4.101, -16.634], [-6.987, -6.362, -16.627], [-4.806, -8.608, -16.626], [-2.628, -10.871, -16.629], [-0.461, -8.626, -16.623], [-2.655, -4.109, -15.778], [-0.454, -6.385, -15.768], [-0.446, -10.893, -15.769], [-2.637, -8.61, -15.763], [-4.829, -1.822, -15.764], [-4.792, -10.878, -15.752], [-6.994, -4.097, -15.751], [-6.985, -8.6, -15.745], [-0.464, -1.867, -15.752], [-4.824, -6.341, -15.745], [-1.563, -5.261, -14.983], [-3.749, -2.96, -14.974], [-5.883, -9.741, -14.956], [-1.528, -0.751, -14.912], [-1.53, -9.755, -14.912], [-3.742, -7.466, -14.892], [-5.869, -0.677, -14.884], [-8.101, -2.999, -14.87], [-5.912, -5.21, -14.863], [0.607, -7.512, -14.858], [0.621, -5.262, -14.252], [-1.583, -3.031, -14.239], [-1.593, -7.523, -14.224], [-8.018, -0.767, -14.222], [-3.738, -5.213, -14.216], [-5.974, -2.902, -14.22], [-3.66, -0.689, -14.215], [0.632, -9.837, -14.216], [-5.921, -7.432, -14.202], [-3.655, -9.683, -14.203], [-3.816, -2.923, -12.825], [-5.836, -9.678, -12.821], [-1.492, -5.226, -12.802], [-0.21, -11.014, -12.211], [-2.524, -8.51, -12.17], [-6.958, -1.703, -12.171], [0.587, -7.412, -12.12], [-6.7, -4.663, -11.884], [-4.561, -6.82, -11.723], [-2.854, -11.174, -11.697], [-0.878, -1.844, -11.449], [-2.005, -3.63, -9.516], [0.025, -7.508, -9.491], [-6.438, -3.878, -9.336], [-8.749, -0.036, -9.334], [-4.4, -7.418, -9.151], [-2.323, -11.304, -9.125], [-6.581, -8.801, -8.422], [0.018, -5.018, -8.422], [-2.172, -8.736, -8.457], [-4.165, -4.874, -8.4], [-6.678, -1.338, -8.394], [-2.229, -1.214, -8.365], [-6.519, -8.782, -5.757], [0.0, -5.018, -5.757], [-2.173, -8.782, -5.757], [-4.346, -5.018, -5.757], [-6.519, -1.255, -5.757], [-2.173, -1.255, -5.757], [-4.346, -7.528, -4.877], [-6.519, -3.764, -4.877], [0.0, -7.528, -4.877], [-2.173, -3.764, -4.877], [-4.346, 0.0, -4.877], [0.0, 0.0, -4.877], [-4.346, -7.528, -2.212], [-6.519, -3.764, -2.212], [0.0, -7.528, -2.212], [-2.173, -3.764, -2.212], [-4.346, 0.0, -2.212], [0.0, 0.0, -2.212], [-6.519, -8.782, -1.332], [0.0, -5.018, -1.332], [-2.173, -8.782, -1.332], [-4.346, -5.018, -1.332], [-6.519, -1.255, -1.332], [-2.173, -1.255, -1.332], [-6.519, -8.782, 1.332], [0.0, -5.018, 1.332], [-2.173, -8.782, 1.332], [-4.346, -5.018, 1.332], [-6.519, -1.255, 1.332], [-2.173, -1.255, 1.332], [-4.346, -7.528, 2.212], [-6.519, -3.764, 2.212], [0.0, -7.528, 2.212], [-2.173, -3.764, 2.212], [-4.346, 0.0, 2.212], [0.0, 0.0, 2.212], [-4.346, -7.528, 4.877], [-6.519, -3.764, 4.877], [0.0, -7.528, 4.877], [-2.173, -3.764, 4.877], [-4.346, 0.0, 4.877], [0.0, 0.0, 4.877], [-6.519, -8.782, 5.757], [0.0, -5.018, 5.757], [-2.173, -8.782, 5.757], [-4.346, -5.018, 5.757], [-6.519, -1.255, 5.757], [-2.173, -1.255, 5.757], [-6.46, -8.93, 8.508], [0.104, -5.043, 8.414], [-2.183, -8.753, 8.497], [-4.294, -5.014, 8.447], [-6.532, -1.296, 8.422], [-2.114, -1.365, 8.426], [-4.31, -0.051, 8.815], [0.094, -7.556, 9.082], [-2.072, -3.86, 9.28], [-4.412, -7.504, 9.32], [-6.383, -3.834, 9.448], [-8.66, -0.178, 9.554], [-7.622, -2.921, 11.509], [0.733, -11.109, 11.783], [-4.43, -6.655, 11.959], [0.483, -6.603, 12.095], [-1.966, -4.161, 12.099], [-4.275, -2.004, 12.16], [-1.958, -8.845, 12.18], [-4.448, -10.922, 12.173], [-2.118, -6.49, 13.483], [0.185, -4.217, 13.486], [-2.042, -1.899, 13.526], [-6.433, -2.0, 13.522], [0.194, -8.868, 13.538], [-4.149, -4.328, 13.54], [-2.042, -11.028, 13.565], [-4.198, -8.723, 13.568], [-6.299, -6.532, 13.624], [-6.422, -11.003, 13.656], [-6.344, -4.272, 14.214], [-6.36, -8.774, 14.238], [0.117, -1.966, 14.247], [0.159, -6.526, 14.262], [-4.218, -2.011, 14.299], [-2.019, -8.762, 14.314], [-4.217, -11.018, 14.319], [-2.02, -4.235, 14.332], [0.108, -11.024, 14.33], [-4.182, -6.497, 14.37], [-0.937, -5.39, 15.138], [-7.465, -3.125, 15.157], [-3.112, -3.119, 15.178], [1.237, -7.66, 15.184], [-5.302, -0.867, 15.185], [-3.101, -7.625, 15.202], [-0.947, -9.9, 15.208], [-0.965, -0.862, 15.219], [-5.269, -5.368, 15.218], [-5.286, -9.874, 15.222], [-7.456, -5.38, 15.819], [-0.936, -7.629, 15.826], [-5.298, -3.133, 15.825], [-0.935, -3.117, 15.83], [-7.472, -0.873, 15.848], [-3.113, -9.891, 15.853], [-3.135, -0.868, 15.856], [1.227, -9.897, 15.865], [-5.282, -7.639, 15.867], [-3.094, -5.372, 15.868], [-7.461, -3.122, 17.498], [-5.288, -9.894, 17.521], [-0.946, -0.862, 17.522], [-3.116, -3.118, 17.505], [-5.285, -5.374, 17.518], [1.233, -7.632, 17.507], [-0.948, -9.89, 17.518], [-5.29, -0.861, 17.506], [-0.939, -5.379, 17.494], [-3.107, -7.637, 17.518], [-7.459, -5.378, 18.135], [-7.463, -0.864, 18.146], [-0.942, -3.122, 18.139], [-3.11, -5.375, 18.15], [-5.285, -7.634, 18.152], [1.231, -9.895, 18.153], [-3.118, -0.862, 18.148], [-5.288, -3.12, 18.138], [-0.938, -7.633, 18.139], [-3.115, -9.895, 18.149], [0.145, -4.25, 19.053], [-6.376, -11.026, 19.065], [-2.031, -1.995, 19.06], [-4.2, -4.245, 19.059], [-6.376, -6.505, 19.06], [0.145, -8.762, 19.06], [-2.031, -11.026, 19.062], [-6.376, -1.994, 19.056], [-2.022, -6.504, 19.059], [-4.2, -8.764, 19.064], [-6.374, -4.248, 19.922], [-4.201, -11.027, 19.927], [0.146, -1.995, 19.923], [-2.025, -4.25, 19.922], [-4.198, -6.506, 19.925], [-6.374, -8.764, 19.926], [0.144, -11.024, 19.927], [-4.202, -1.992, 19.924], [0.147, -6.505, 19.924], [-2.026, -8.765, 19.928], [0.147, -4.25, 20.776], [-6.374, -11.026, 20.783], [-2.028, -1.993, 20.78], [-4.2, -4.248, 20.779], [-6.373, -6.506, 20.78], [0.146, -8.764, 20.78], [-2.028, -11.026, 20.781], [-6.374, -1.993, 20.778], [-2.025, -6.506, 20.779], [-4.2, -8.766, 20.783], [-7.459, -5.378, 21.61], [-7.46, -0.865, 21.611], [-0.94, -3.122, 21.61], [-3.112, -5.378, 21.61], [-5.286, -7.636, 21.611], [1.232, -9.896, 21.611], [-3.115, -0.864, 21.61], [-5.287, -3.121, 21.61], [-0.94, -7.636, 21.611], [-3.114, -9.896, 21.612], [-0.938, -5.379, 22.464], [-0.94, -0.864, 22.466], [-3.112, -3.121, 22.465], [-5.285, -5.378, 22.465], [1.234, -7.637, 22.466], [-0.939, -9.896, 22.465], [-5.286, -0.864, 22.465], [-7.458, -3.122, 22.465], [-3.112, -7.636, 22.466], [-5.286, -9.896, 22.466], [-7.458, -5.379, 23.33], [-7.459, -0.865, 23.331], [-0.938, -3.122, 23.329], [-3.112, -5.379, 23.33], [-5.285, -7.638, 23.331], [1.233, -9.897, 23.33], [-3.113, -0.864, 23.33], [-5.286, -3.122, 23.33], [-0.939, -7.638, 23.33], [-3.113, -9.897, 23.331], [0.148, -4.251, 24.249], [-6.372, -11.027, 24.249], [-2.026, -1.994, 24.248], [-4.198, -4.251, 24.248], [-6.371, -6.509, 24.25], [0.147, -8.768, 24.248], [-2.026, -11.027, 24.248], [-6.372, -1.993, 24.25], [-2.025, -6.509, 24.248], [-4.199, -8.768, 24.249], [0.149, -6.51, 24.881], [0.148, -1.994, 24.883], [-2.024, -4.252, 24.882], [-4.198, -6.509, 24.882], [-6.372, -8.769, 24.882], [0.147, -11.028, 24.881], [-4.199, -1.993, 24.883], [-6.371, -4.251, 24.884], [-2.026, -8.768, 24.881], [-4.199, -11.027, 24.883], [0.154, -4.25, 26.537], [-6.371, -11.026, 26.536], [-2.025, -1.993, 26.532], [-4.196, -4.247, 26.534], [-6.368, -6.507, 26.538], [0.148, -8.768, 26.533], [-2.03, -11.025, 26.535], [-6.371, -1.989, 26.539], [-2.023, -6.507, 26.532], [-4.2, -8.766, 26.536], [0.152, -6.511, 27.169], [0.15, -1.995, 27.174], [-2.021, -4.249, 27.172], [-4.196, -6.503, 27.173], [-6.371, -8.768, 27.17], [0.146, -11.03, 27.168], [-4.2, -1.989, 27.173], [-6.367, -4.246, 27.177], [-2.028, -8.764, 27.167], [-4.201, -11.023, 27.175], [-0.933, -5.382, 28.081], [-0.938, -0.871, 28.087], [-3.111, -3.119, 28.086], [-5.28, -5.374, 28.094], [1.238, -7.644, 28.088], [-0.944, -9.897, 28.08], [-5.29, -0.856, 28.095], [-7.456, -3.118, 28.1], [-3.114, -7.632, 28.086], [-5.288, -9.894, 28.092]]}, "structure_relaxed_in_r2scan": {"lattice_angstrom": [[-8.692, 0.0, 0.0], [2.173, -11.292, 0.0], [-0.468, 5.499, 45.59]], "species": ["V", "V", "V", "V", "V", "V", "V", "V", "V", "V", "B", "B", "B", "B", "B", "B", "B", "B", "B", "B", "B", "B", "B", "B", "B", "B", "B", "B", "B", "B", "V", "V", "V", "V", "V", "V", "V", "V", "V", "V", "Se", "Se", "Se", "Se", "Se", "Se", "Cd", "Cd", "Cd", "Cd", "Cd", "Se", "Se", "Se", "Se", "Se", "Se", "Cd", "Cd", "Cd", "Cd", "Cd", "Cd", "Se", "Se", "Se", "Se", "Se", "Se", "Cd", "Cd", "Cd", "Cd", "Cd", "Cd", "Se", "Se", "Se", "Se", "Se", "Se", "Cd", "Cd", "Cd", "Cd", "Cd", "Cd", "Se", "Se", "Se", "Se", "Se", "Se", "Cd", "Cd", "Cd", "Cd", "Cd", "Cd", "Se", "Se", "Se", "Se", "Se", "Se", "Cd", "Cd", "Cd", "Cd", "Cd", "Cd", "Se", "Se", "Se", "Se", "Se", "Se", "Cd", "Cd", "Cd", "Cd", "Cd", "Cd", "Se", "Se", "Se", "Se", "Se", "Se", "Se", "Se", "V", "V", "V", "V", "V", "V", "V", "V", "V", "V", "B", "B", "B", "B", "B", "B", "B", "B", "B", "B", "B", "B", "B", "B", "B", "B", "B", "B", "B", "B", "V", "V", "V", "V", "V", "V", "V", "V", "V", "V", "V", "V", "V", "V", "V", "V", "V", "V", "V", "V", "B", "B", "B", "B", "B", "B", "B", "B", "B", "B", "B", "B", "B", "B", "B", "B", "B", "B", "B", "B", "V", "V", "V", "V", "V", "V", "V", "V", "V", "V", "B", "B", "B", "B", "B", "B", "B", "B", "B", "B", "B", "B", "B", "B", "B", "B", "B", "B", "B", "B", "V", "V", "V", "V", "V", "V", "V", "V", "V", "V", "B", "B", "B", "B", "B", "B", "B", "B", "B", "B", "B", "B", "B", "B", "B", "B", "B", "B", "B", "B", "V", "V", "V", "V", "V", "V", "V", "V", "V", "V", "V", "V", "V", "V", "V", "V", "V", "V", "V", "V", "B", "B", "B", "B", "B", "B", "B", "B", "B", "B", "B", "B", "B", "B", "B", "B", "B", "B", "B", "B"], "cartesian_positions_angstrom": [[-0.481, -4.1, -16.654], [-2.638, -1.84, -16.643], [1.71, -10.87, -16.661], [-2.665, -6.368, -16.646], [-6.99, -1.841, -16.628], [-4.82, -4.11, -16.645], [-6.998, -6.362, -16.629], [-4.819, -8.612, -16.644], [-2.631, -10.867, -16.641], [-0.462, -8.609, -16.64], [-2.656, -4.107, -15.768], [-0.462, -6.386, -15.758], [-0.444, -10.876, -15.777], [-2.648, -8.614, -15.776], [-4.827, -1.819, -15.757], [-4.795, -10.861, -15.747], [-6.993, -4.098, -15.748], [-6.996, -8.604, -15.748], [-0.459, -1.862, -15.754], [-4.834, -6.335, -15.745], [-1.579, -5.269, -14.979], [-3.745, -2.956, -14.972], [-5.888, -9.732, -14.967], [-1.516, -0.735, -14.926], [-1.533, -9.744, -14.898], [-3.76, -7.47, -14.905], [-5.856, -0.646, -14.888], [-8.106, -3.006, -14.879], [-5.922, -5.209, -14.847], [0.592, -7.522, -14.86], [0.6, -5.252, -14.265], [-1.562, -3.02, -14.255], [-1.61, -7.543, -14.242], [-8.02, -0.738, -14.235], [-3.745, -5.232, -14.222], [-5.967, -2.902, -14.244], [-3.667, -0.669, -14.234], [0.624, -9.827, -14.227], [-5.934, -7.429, -14.215], [-3.67, -9.673, -14.212], [-3.781, -2.861, -12.832], [-5.827, -9.671, -12.796], [-1.501, -5.206, -12.804], [-0.216, -10.998, -12.208], [-2.483, -8.534, -12.161], [-7.044, -1.758, -12.185], [0.578, -7.392, -12.132], [-6.595, -4.753, -11.976], [-4.494, -6.813, -11.754], [-2.911, -11.214, -11.7], [-0.941, -1.864, -11.422], [-2.019, -3.657, -9.458], [0.028, -7.523, -9.472], [-6.432, -3.875, -9.368], [-8.744, -0.028, -9.324], [-4.386, -7.435, -9.144], [-2.32, -11.327, -9.115], [-6.571, -8.804, -8.429], [0.046, -5.025, -8.44], [-2.169, -8.749, -8.485], [-4.189, -4.883, -8.407], [-6.685, -1.359, -8.411], [-2.217, -1.217, -8.373], [-6.519, -8.782, -5.757], [0.0, -5.018, -5.757], [-2.173, -8.782, -5.757], [-4.346, -5.018, -5.757], [-6.519, -1.255, -5.757], [-2.173, -1.255, -5.757], [-4.346, -7.528, -4.877], [-6.519, -3.764, -4.877], [0.0, -7.528, -4.877], [-2.173, -3.764, -4.877], [-4.346, 0.0, -4.877], [0.0, 0.0, -4.877], [-4.346, -7.528, -2.212], [-6.519, -3.764, -2.212], [0.0, -7.528, -2.212], [-2.173, -3.764, -2.212], [-4.346, 0.0, -2.212], [0.0, 0.0, -2.212], [-6.519, -8.782, -1.332], [0.0, -5.018, -1.332], [-2.173, -8.782, -1.332], [-4.346, -5.018, -1.332], [-6.519, -1.255, -1.332], [-2.173, -1.255, -1.332], [-6.519, -8.782, 1.332], [0.0, -5.018, 1.332], [-2.173, -8.782, 1.332], [-4.346, -5.018, 1.332], [-6.519, -1.255, 1.332], [-2.173, -1.255, 1.332], [-4.346, -7.528, 2.212], [-6.519, -3.764, 2.212], [0.0, -7.528, 2.212], [-2.173, -3.764, 2.212], [-4.346, 0.0, 2.212], [0.0, 0.0, 2.212], [-4.346, -7.528, 4.877], [-6.519, -3.764, 4.877], [0.0, -7.528, 4.877], [-2.173, -3.764, 4.877], [-4.346, 0.0, 4.877], [0.0, 0.0, 4.877], [-6.519, -8.782, 5.757], [0.0, -5.018, 5.757], [-2.173, -8.782, 5.757], [-4.346, -5.018, 5.757], [-6.519, -1.255, 5.757], [-2.173, -1.255, 5.757], [-6.452, -8.928, 8.472], [0.108, -5.052, 8.394], [-2.147, -8.756, 8.479], [-4.274, -5.023, 8.413], [-6.479, -1.299, 8.396], [-2.077, -1.348, 8.391], [-4.265, -0.053, 8.875], [0.126, -7.552, 9.159], [-2.062, -3.839, 9.286], [-4.398, -7.522, 9.33], [-6.363, -3.851, 9.442], [-8.58, -0.202, 9.577], [-7.602, -2.925, 11.497], [0.792, -11.107, 11.719], [-4.426, -6.654, 11.924], [0.503, -6.616, 12.051], [-1.965, -4.146, 12.059], [-4.27, -1.997, 12.125], [-1.948, -8.854, 12.172], [-4.441, -10.915, 12.168], [-2.156, -6.476, 13.491], [0.179, -4.199, 13.477], [-2.045, -1.891, 13.509], [-6.428, -1.998, 13.517], [0.189, -8.855, 13.546], [-4.142, -4.312, 13.524], [-2.049, -11.034, 13.57], [-4.213, -8.702, 13.576], [-6.304, -6.534, 13.609], [-6.426, -10.997, 13.648], [-6.35, -4.274, 14.226], [-6.361, -8.767, 14.254], [0.119, -1.961, 14.25], [0.154, -6.522, 14.268], [-4.229, -2.006, 14.315], [-2.034, -8.75, 14.317], [-4.224, -11.015, 14.335], [-2.021, -4.228, 14.342], [0.101, -11.027, 14.312], [-4.182, -6.485, 14.374], [-0.94, -5.388, 15.149], [-7.465, -3.124, 15.153], [-3.115, -3.109, 15.184], [1.231, -7.656, 15.181], [-5.305, -0.861, 15.196], [-3.107, -7.617, 15.224], [-0.954, -9.892, 15.206], [-0.972, -0.867, 15.214], [-5.271, -5.356, 15.21], [-5.284, -9.864, 15.225], [-7.457, -5.375, 15.819], [-0.944, -7.617, 15.83], [-5.292, -3.135, 15.832], [-0.939, -3.116, 15.829], [-7.475, -0.884, 15.852], [-3.114, -9.89, 15.856], [-3.147, -0.873, 15.857], [1.222, -9.885, 15.853], [-5.283, -7.637, 15.864], [-3.09, -5.351, 15.876], [-7.464, -3.115, 17.502], [-5.288, -9.883, 17.525], [-0.95, -0.858, 17.519], [-3.117, -3.114, 17.511], [-5.287, -5.367, 17.517], [1.231, -7.635, 17.508], [-0.951, -9.889, 17.518], [-5.291, -0.855, 17.517], [-0.942, -5.378, 17.506], [-3.111, -7.63, 17.528], [-7.458, -5.375, 18.138], [-7.468, -0.858, 18.15], [-0.943, -3.115, 18.146], [-3.113, -5.371, 18.158], [-5.288, -7.628, 18.157], [1.229, -9.893, 18.153], [-3.119, -0.858, 18.152], [-5.289, -3.115, 18.145], [-0.94, -7.633, 18.142], [-3.117, -9.889, 18.151], [0.147, -4.247, 19.055], [-6.378, -11.022, 19.065], [-2.03, -1.988, 19.063], [-4.203, -4.242, 19.063], [-6.376, -6.501, 19.061], [0.148, -8.76, 19.06], [-2.032, -11.02, 19.064], [-6.379, -1.988, 19.058], [-2.022, -6.501, 19.062], [-4.203, -8.761, 19.067], [-6.376, -4.242, 19.925], [-4.201, -11.028, 19.932], [0.143, -1.989, 19.928], [-2.025, -4.244, 19.927], [-4.199, -6.504, 19.932], [-6.376, -8.76, 19.929], [0.141, -11.016, 19.931], [-4.202, -1.989, 19.93], [0.145, -6.498, 19.927], [-2.029, -8.758, 19.934], [0.146, -4.246, 20.781], [-6.376, -11.021, 20.786], [-2.03, -1.988, 20.784], [-4.2, -4.244, 20.784], [-6.374, -6.502, 20.784], [0.145, -8.76, 20.783], [-2.029, -11.02, 20.786], [-6.375, -1.988, 20.783], [-2.025, -6.503, 20.784], [-4.2, -8.761, 20.787], [-7.46, -5.373, 21.612], [-7.462, -0.86, 21.613], [-0.94, -3.116, 21.611], [-3.113, -5.374, 21.612], [-5.287, -7.631, 21.614], [1.231, -9.89, 21.614], [-3.115, -0.857, 21.613], [-5.288, -3.116, 21.612], [-0.94, -7.632, 21.613], [-3.114, -9.891, 21.614], [-0.941, -5.374, 22.472], [-0.944, -0.858, 22.472], [-3.114, -3.116, 22.472], [-5.284, -5.374, 22.472], [1.232, -7.634, 22.473], [-0.94, -9.89, 22.472], [-5.287, -0.859, 22.472], [-7.459, -3.117, 22.47], [-3.114, -7.63, 22.473], [-5.287, -9.889, 22.474], [-7.458, -5.374, 23.333], [-7.46, -0.859, 23.333], [-0.94, -3.117, 23.333], [-3.112, -5.374, 23.333], [-5.286, -7.632, 23.334], [1.232, -9.89, 23.333], [-3.115, -0.858, 23.333], [-5.287, -3.116, 23.333], [-0.939, -7.632, 23.333], [-3.114, -9.891, 23.334], [0.147, -4.245, 24.246], [-6.374, -11.021, 24.246], [-2.027, -1.988, 24.245], [-4.199, -4.245, 24.245], [-6.371, -6.503, 24.247], [0.146, -8.762, 24.246], [-2.027, -11.02, 24.245], [-6.373, -1.987, 24.246], [-2.025, -6.504, 24.245], [-4.2, -8.761, 24.248], [0.15, -6.503, 24.893], [0.147, -1.986, 24.893], [-2.026, -4.246, 24.893], [-4.198, -6.505, 24.894], [-6.371, -8.763, 24.895], [0.147, -11.02, 24.894], [-4.201, -1.986, 24.893], [-6.372, -4.245, 24.895], [-2.027, -8.762, 24.894], [-4.202, -11.021, 24.893], [0.155, -4.248, 26.539], [-6.376, -11.022, 26.542], [-2.026, -1.989, 26.537], [-4.198, -4.241, 26.538], [-6.366, -6.504, 26.544], [0.147, -8.766, 26.54], [-2.034, -11.018, 26.539], [-6.376, -1.984, 26.541], [-2.024, -6.504, 26.538], [-4.203, -8.758, 26.543], [0.153, -6.508, 27.182], [0.146, -1.989, 27.183], [-2.021, -4.244, 27.182], [-4.195, -6.5, 27.187], [-6.371, -8.764, 27.184], [0.141, -11.026, 27.181], [-4.205, -1.984, 27.183], [-6.368, -4.242, 27.182], [-2.028, -8.761, 27.181], [-4.204, -11.021, 27.187], [-0.93, -5.375, 28.089], [-0.945, -0.87, 28.097], [-3.114, -3.114, 28.09], [-5.274, -5.366, 28.101], [1.238, -7.639, 28.093], [-0.947, -9.896, 28.09], [-5.294, -0.853, 28.101], [-7.459, -3.113, 28.102], [-3.112, -7.627, 28.097], [-5.287, -9.893, 28.099]]}}], "notes_on_the_results": {"notes": ["in cell 1 the two interfaces together are rich in the semiconductor's anions, as the search could choose among a face's endings and add atoms; a real contact with fewer to draw on could have another barrier", "at electron barriers under 0.16 eV the Fermi level is inside r²SCAN's own conduction band, whose electrons may hold the barrier up", "the search could add or remove atoms at the chemical potentials given, as if from a reservoir, and the interface energy includes what that gained; had the two crystals been their only source, with pure elements left over, the same cells would give 3.30 J/m², or less if those elements reacted in turn", "the calculated gap is 0.2 to 0.4 eV narrower than the measured one"]}, "run_times": ["structure search with the learned potential PET-MAD (301 atoms): 1,185 s on 16 vCPUs (Intel Xeon).", "r²SCAN relaxation in our DFT code (301 atoms): 330 s on 60 vCPUs (Intel Xeon).", "r²SCAN single point in our DFT code (301 atoms): 1,419 s on 60 vCPUs (Intel Xeon)."]}